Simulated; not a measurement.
{"reaction": "[La(C₃H₂O₄)(H₂O)₈]⁺ ⇌ [La(C₃H₂O₄)(OH)(H₂O)₆] + H₂O + H⁺", "what": "Loss of a proton from La(III) with 1 × malonate, at a net charge of +1", "ligand": {"name": "malonate", "as_a_neutral_molecule": "C₃H₄O₄", "SMILES_without_its_movable_protons,_and_with_its_donors_numbered": "[O-:1]C(=[O:2])CC([O-:3])=[O:4]"}, "about": "An equilibrium in water at 25 °C and infinite dilution, of the sort that decides what wet etches, cleans and polishes dissolve and keep in solution. A complex here has one central atom, and is given in its lowest form found, with whatever number of bound waters that has. Ions and ligands are crossed to fill series, so many of these species would really precipitate, polymerise or react further, or form too slowly to be seen, and none of that is considered.", "series": ["Loss of a proton from M(III) with 1 × malonate, at a net charge of +1", "Loss of a proton from La(III) with 1 × L, at a net charge of +1", "Loss of a proton from La(III) with n × malonate, at a net charge of +3 − 2n", "Loss of a proton from La(III) with 1 × malonate, at a net charge of q"], "method": {"solvent": "There are two models of the water, both inside a continuum. The fuller one gives each solute 12 explicit outer waters, beyond any that are bound to its centre. The other has no outer waters. The continuum has no hydrogen bonds, and hydrates small or highly charged ions too weakly, so without outer waters a reaction that neutralises charge is often too favourable by many powers of ten.", "structures": "The learned potential OrbMol-v2, with a cheap continuum and corrections from DFT, searched the number of bound waters, the donors, the protons' places, the shape and the conformation. The lowest forms were then relaxed in B3LYP-D4 by PySCF, in C-PCM water with SMD's radii, with def2-SVP on H to F, def2-TZVP on heavier atoms (less the main groups' f functions), and diffuse functions on N, chalcogens and halogens. They were ranked by their free energy in ωB97M-V, the main method, less 8 kJ/mol for each bound water, which is our estimate of its gain from outer waters. The lowest was given outer waters, as were any close second and any likely form with one or two more bound waters, which may last only among outer ones. The lowest of those was then taken, by that method and the potential's vibrations, or by DFT's own where those were in doubt. It's used in every method. The model with no outer waters uses the form from which that cluster was begun, which needn't be its own lowest. Except under its clusters, a species is described below as it is with no outer waters.", "outer_waters": "The learned potential searched about 250 arrangements of the outer waters on that form, and B3LYP-D4 relaxed the whole of the likeliest cluster in which the solute keeps its protons and ligands. Its vibrations are from one-sided differences of DFT's forces, less the potential's estimate of their anharmonic error. A solute X has the chemical potential of X(H₂O)₁₂, less that of (H₂O)₁₂ at a twelfth of the liquid's concentration. One minimum so stands for the liquid's many arrangements. Bound waters may come off as it relaxes, which leaves more than 12 outer ones, and those further ones are subtracted at water's own chemical potential. The solute's conformation isn't searched again among the waters, so it may keep an inner hydrogen bond that they would really open. A free ligand, or an ion with only water's ligands, usually has the mean of two or three independent searches. Any CCSD(T) value with outer waters is ωB97M-V's, plus what CCSD(T) changes in the reaction without them, in which each proton is for this counted as H₃O⁺ less H₂O. There is none if a species has another form among the waters.", "free_energies": "All methods share the terms for nuclear motion: a rigid rotor with B3LYP-D4's unscaled harmonic vibrations, from differences of its forces, with Grimme's free-rotor entropy for modes under about 100 cm⁻¹. Small imaginary wavenumbers, which waters' nearly free turns often give, count as real. The terms include the spin's multiplicity and the symmetry number, which for a complex and its clusters is that of its donors on the nearest ideal polyhedron, halved if it's chiral and its ligand isn't. A linear complex has the whole molecule's, if that is larger. Other forms, conformers and orbital degeneracy aren't counted. Solutes are at 1 mol/L, and water is the pure liquid.", "stand_ins": "So it searched again, with a closed-shell element standing in for the centre, for the forms and outer waters of [La(C₃H₂O₄)(H₂O)₈]⁺, and for the forms and outer waters of [La(C₃H₂O₄)(OH)(H₂O)₆]. DFT relaxed both results with the real element, and the second was taken if it was clearly lower or a new form.", "energies": "Final energies are single points by PySCF, in the def2-TZVPD basis with density fitting, in SMD's continuum of water at 25 °C, with SMD18's radii for Br and I and at least 2 Å for each metal. Elements past Kr have def2's scalar-relativistic core potentials, and there is no other relativity, no spin–orbit coupling and no counterpoise correction. The second continuum is C-PCM, with 1.2 times the van der Waals radii (1.32 Å for H, and at least 2.4 Å for metals) and no surface tensions. The values in a vacuum are on the same structures. There most ions with two or more negative charges don't bind their last electrons, which only the basis holds in.", "water": "With outer waters, a water molecule's chemical potential is the step from (H₂O)₁₂ to (H₂O)₁₃, by the means of about 16 searches of each. Without them, it's that of one molecule in the continuum, at 55.34 mol/L.", "protons": "With outer waters, the proton's chemical potential is calculated, as the step from (H₂O)₁₂ to H⁺(H₂O)₁₂. Without them it isn't calculated: its hydration free energy is −1112.5 kJ/mol, which Tissandier and colleagues derived from measurements (as given by Kelly, Cramer and Truhlar, J. Phys. Chem. B 111, 408).", "properties": "Charges, spins and Wiberg's bond orders are of ωB97M-V's orbitals in SMD, in intrinsic atomic orbitals that are built on the free atoms' Hartree–Fock orbitals. The frontier levels are that calculation's too, where the lowest empty one is often a diffuse state, and the dipole is about the centre of mass.", "tests": "Of 464 species that were searched again with twice the starts, 13 came out over 14 kJ/mol lower with outer waters, which is 2.5 powers of ten in a constant, and 13 as much higher. The largest fall was 25 kJ/mol. Of 925 searches of outer waters on ions that had several, 1 ended over 25 kJ/mol above their middle one, or the lower of two. Such a stray is left out, but wouldn't be noticed in a complex with a ligand, which nearly always has only one. In 189 reactions with no outer waters, ωB97M-V/def2-QZVPPD was 2.9 kJ/mol from the main method on average (4.2% of their free energies' mean size). In 189 reactions with no outer waters, ωB97M-V by Psi4 was 0.9 kJ/mol from the main method on average (1.3% of their free energies' mean size).", "runs": "The runs below include those on rival forms, whose warnings needn't apply to the forms that are used."}, "results": [{"model": "with 12 outer waters", "equation": "[La(C₃H₂O₄)(H₂O)₈]⁺ ⇌ [La(C₃H₂O₄)(OH)(H₂O)₆] + H₂O + H⁺", "known_error": "Against 183 pKa values of complexes and oxoacids that were measured, or follow from measured constants, ωB97M-V's values with 12 outer waters were 1.6 powers of ten off on average (26% of their mean size), with a mean error of −0.3. The other methods' average misses were: PBE0-D3(BJ) 2.2, r²SCAN-D4 2.6, CCSD(T) 2.1 (on 81). Between like-charged cases that differ only in the ion or the ligand, the 1548 changes were off by 55% of their measured mean size, and 90% of the 1221 of a power of ten or more had the right sign. Within one oxidation state, the 563 changes were off by 80% of their measured mean size, and 85% of the 362 of a power of ten or more had the right sign. The check of ωB97M-V, whose marks were 2 powers of ten, 50% and 85%, was missed. For the 50 with this case's charges, the mean error was −0.1, with a standard deviation of 2.5. Too few have this ion or this ligand to give an error for those.", "scatter": "Independent searches of one solute's outer waters scatter by about 6 kJ/mol, which here is a standard deviation of about 1.4 in the value.", "pKa": {"ωB97M-V": 12.6, "PBE0-D3(BJ)": 9.6, "r²SCAN-D4": 10.3}, "agreement": "The 3 methods agree in sign, and span 3.0, or 24% of ωB97M-V's value. They share the structures and the model of the water, whose errors aren't in that spread."}, {"model": "with no outer waters", "equation": "[La(C₃H₂O₄)(H₂O)₈]⁺ ⇌ [La(C₃H₂O₄)(OH)(H₂O)₆] + H₂O + H⁺", "known_error": "Against 184 pKa values of complexes and oxoacids that were measured, or follow from measured constants, ωB97M-V's values with no outer waters were 3.7 powers of ten off on average (61% of their mean size), with a mean error of −1.6. The other methods' average misses were: PBE0-D3(BJ) 3.7, r²SCAN-D4 3.6, LC-ωPBE-D3(BJ) 3.8, CCSD(T) 4.3 (on 98). Between like-charged cases that differ only in the ion or the ligand, the 1583 changes were off by 91% of their measured mean size, and 87% of the 1256 of a power of ten or more had the right sign. Within one oxidation state, the 564 changes were off by 118% of their measured mean size, and 85% of the 363 of a power of ten or more had the right sign. The check of ωB97M-V, whose marks were 2 powers of ten, 50% and 85%, was missed. For the 50 with this case's charges, the mean error was −2.6, with a standard deviation of 3.1. Too few have this ion or this ligand to give an error for those.", "pKa": {"ωB97M-V": 10.9, "PBE0-D3(BJ)": 12.0, "r²SCAN-D4": 11.6, "LC-ωPBE-D3(BJ)": 12.8}, "agreement": "The 4 methods agree in sign, and span 1.9, or 17% of ωB97M-V's value. They share the structures and the model of the water, whose errors aren't in that spread.", "in_another_continuum": {"ωB97M-V in C-PCM": 9.2}}], "free_energy's_parts_kJ_per_mol": {"ωB97M-V energy in a vacuum": 1009.5, "ωB97M-V SMD solvation": 249.7, "the protons' cited hydration": -1112.5, "B3LYP-D4 nuclear motion, with spin and symmetry": -84.2, "total with no outer waters": 62.4, "ωB97M-V change to the model with outer waters": 9.3, "total with 12 outer waters": 71.7}, "species": [{"species": "[La(C₃H₂O₄)(H₂O)₈]⁺", "spin": "singlet", "coordination_number": 9, "shape": "capped square antiprismatic", "bonds_to_the_centre": [{"donor": "carboxyl O of C₃H₂O₄", "B3LYP-D4_lengths_Å": [2.571], "ωB97M-V_bond_orders": [0.31]}, {"donor": "H₂O", "B3LYP-D4_lengths_Å": [2.639, 2.651, 2.661, 2.664, 2.673, 2.677, 2.681, 2.682], "ωB97M-V_bond_orders": [0.26, 0.26, 0.25, 0.25, 0.24, 0.23, 0.24, 0.22]}], "ωB97M-V_charges_e": {"La": 1.7, "C₃H₂O₄": -1.52, "H₂O, on average": 0.1}, "most_positive_proton": {"on": "O", "ωB97M-V_charge_e": 0.425, "B3LYP-D4_bond_length_Å": 0.97}, "ωB97M-V_levels_eV": {"highest filled": -9.681, "lowest empty": 0.322}, "ωB97M-V_dipole_D": 33.42, "ωB97M-V_SMD_solvation_energy_kJ_per_mol": -647.8, "B3LYP-D4_zero_point_energy_kJ_per_mol": 645.5, "symmetry_number": 1, "searched": {"relaxations by the learned potential": 880, "constitutions ranked by DFT": 128, "forms that DFT began to relax": 26}, "other_forms": [{"form": "[La(C₃H₂O₄)(H₂O)₆]⁺", "spin": "singlet", "shape": "square antiprismatic", "donors": {"carboxyl O of C₃H₂O₄": 2, "H₂O": 6}, "free_energy_above_it_with_no_outer_waters_kJ_per_mol": {"ωB97M-V": -13.0, "PBE0-D3(BJ)": -10.6, "r²SCAN-D4": -3.4, "LC-ωPBE-D3(BJ)": -17.7}}, {"form": "[La(C₃H₂O₄)(H₂O)₇]⁺", "spin": "singlet", "shape": "square antiprismatic", "donors": {"carboxyl O of C₃H₂O₄": 1, "H₂O": 7}, "free_energy_above_it_with_no_outer_waters_kJ_per_mol": {"ωB97M-V": -4.0, "PBE0-D3(BJ)": -8.8, "r²SCAN-D4": -2.7, "LC-ωPBE-D3(BJ)": -9.5}}], "B3LYP-D4_harmonic_wavenumbers_cm⁻¹": "32i 31 34 46 51 60 73 83 85 93 101 102 107 114 118 124 127 137 138 159 163 178 181 184 193 197 203 209 219 226 238 241 249 251 256 264 272 288 307 314 329 345 350 356 367 411 414 426 444 463 496 559 601 605 617 693 765 805 882 890 957 963 973 1177 1277 1375 1403 1443 1546 1563 1566 1569 1569 1572 1576 1595 1611 1621 3065 3122 3154 3198 3364 3718 3760 3762 3763 3766 3813 3814 3816 3821 3839 3840 3843 3846", "B3LYP-D4_atoms_Å": "La 0.000 0.000 0.000; O 4.842 -2.267 1.024; C 3.775 -2.546 0.436; O 3.441 -2.061 -0.702; C 2.792 -3.520 1.085; C 1.408 -2.913 1.309; O 1.331 -1.652 1.454; O 0.414 -3.682 1.351; H 2.686 -4.410 0.447; H 3.174 -3.853 2.062; O -2.326 1.240 0.384; O 0.574 2.425 0.987; O 0.354 1.709 -2.024; O 0.965 -1.819 -1.651; O -1.711 -0.388 -2.021; O 2.590 0.499 -0.359; O -0.514 0.131 2.629; O -1.579 -2.039 0.613; H -2.275 2.048 0.918; H -2.771 1.508 -0.436; H 0.079 2.669 1.785; H 0.432 3.157 0.367; H 0.949 2.462 -1.885; H -0.446 2.085 -2.422; H 1.885 -2.044 -1.328; H 0.474 -2.654 -1.657; H -1.312 -0.946 -2.708; H -2.538 -0.837 -1.785; H 2.815 1.070 -1.108; H 3.039 -0.365 -0.534; H -1.440 -0.034 2.869; H -0.036 -0.678 2.883; H -2.046 -2.442 -0.134; H -0.940 -2.734 0.937", "forms_compared_with_outer_waters": {"about": "Each is from its own search, and as DFT left it. Their free energies are by ωB97M-V and the learned potential's vibrations, and are unsure by about 10 kJ/mol. ", "forms": [{"form": "[La(C₃H₂O₄)(H₂O)₈]⁺", "spin": "singlet", "shape": "tricapped trigonal prismatic", "donors": {"carboxyl O of C₃H₂O₄": 1, "H₂O": 8}, "free_energy_kJ_per_mol": 0}, {"form": "[La(C₃H₂O₄)(H₂O)₆]⁺", "spin": "singlet", "shape": "dodecahedral", "donors": {"carboxyl O of C₃H₂O₄": 2, "H₂O": 6}, "free_energy_kJ_per_mol": 2}]}, "its_clusters_with_outer_waters": [{"hydrogen_bonds_given_to_the_outer_waters": 12, "hydrogen_bonds_taken_from_them": 9, "ωB97M-V_charge_on_them_e": 0.2, "B3LYP-D4_bonds_to_the_centre_Å": {"carboxyl O of C₃H₂O₄": [2.58], "H₂O": [2.644, 2.659, 2.681, 2.687, 2.697, 2.699, 2.718, 2.726]}, "ωB97M-V_chemical_potential_less_that_with_no_outer_waters_kJ_per_mol": -24.2}], "the_first_cluster's_B3LYP-D4_atoms_Å": "La 0.000 0.000 0.000; O 4.093 -4.335 0.296; C 3.621 -3.245 0.695; O 3.739 -2.143 0.064; C 2.809 -3.217 1.995; C 1.381 -2.813 1.648; O 1.082 -1.584 1.725; O 0.581 -3.702 1.246; H 2.824 -4.209 2.461; H 3.247 -2.469 2.669; O -2.554 0.834 0.014; O -0.020 2.653 0.486; O 0.841 1.308 -2.157; O 1.399 -1.685 -1.481; O -1.215 -0.544 -2.370; O 2.655 0.398 0.285; O -0.981 0.417 2.509; O -1.467 -2.223 0.307; H -2.691 1.544 0.668; H -2.811 1.218 -0.851; H -0.772 2.861 1.084; H -0.242 3.099 -0.359; H 1.806 1.498 -2.184; H 0.377 2.168 -2.251; H 2.264 -1.849 -1.053; H 1.012 -2.583 -1.580; H -0.469 -0.381 -2.970; H -1.448 -1.498 -2.471; H 3.073 0.785 -0.520; H 3.068 -0.491 0.394; H -1.596 -0.332 2.708; H -0.213 0.339 3.123; H -1.776 -2.604 -0.543; H -0.787 -2.863 0.654; O -2.705 -1.693 2.686; H -3.626 -1.403 2.607; H -2.434 -1.954 1.773; O 4.089 -0.571 -3.802; H 3.231 -0.969 -4.015; H 4.546 -1.234 -3.219; O 3.187 -4.969 -2.222; H 3.625 -4.725 -1.371; H 3.476 -4.289 -2.850; O -1.742 -3.209 -2.271; H -0.924 -3.748 -2.148; H -2.389 -3.774 -2.719; O -2.231 2.731 2.129; H -1.826 1.924 2.536; H -2.545 3.292 2.854; O 0.596 -4.376 -1.487; H 1.493 -4.658 -1.792; H 0.650 -4.319 -0.510; O 2.290 2.362 2.154; H 1.490 2.680 1.690; H 2.607 1.662 1.537; O -2.801 1.667 -2.605; H -3.571 1.658 -3.191; H -2.326 0.813 -2.742; O 1.461 0.220 3.780; H 1.779 1.028 3.315; H 1.552 -0.490 3.106; O 3.563 1.431 -2.080; H 3.815 0.736 -2.747; H 4.154 2.186 -2.220; O -0.827 3.493 -2.050; H -0.804 4.303 -2.579; H -1.621 2.984 -2.341; O 5.375 -2.197 -2.075; H 4.780 -2.228 -1.276; H 5.493 -3.122 -2.337"}, {"species": "[La(C₃H₂O₄)(OH)(H₂O)₆]", "spin": "singlet", "coordination_number": 8, "shape": "distorted dodecahedral", "bonds_to_the_centre": [{"donor": "carboxyl O of C₃H₂O₄", "B3LYP-D4_lengths_Å": [2.533], "ωB97M-V_bond_orders": [0.34]}, {"donor": "OH", "B3LYP-D4_lengths_Å": [2.409], "ωB97M-V_bond_orders": [0.51]}, {"donor": "H₂O", "B3LYP-D4_lengths_Å": [2.644, 2.649, 2.654, 2.66, 2.663, 2.849], "ωB97M-V_bond_orders": [0.25, 0.25, 0.25, 0.25, 0.24, 0.17]}], "ωB97M-V_charges_e": {"La": 1.69, "C₃H₂O₄": -1.53, "H₂O, on average": 0.08, "OH": -0.61}, "most_positive_proton": {"on": "O", "ωB97M-V_charge_e": 0.426, "B3LYP-D4_bond_length_Å": 0.97}, "ωB97M-V_levels_eV": {"highest filled": -9.708, "lowest empty": 0.417}, "ωB97M-V_dipole_D": 26.8, "ωB97M-V_SMD_solvation_energy_kJ_per_mol": -367.2, "B3LYP-D4_zero_point_energy_kJ_per_mol": 547.3, "symmetry_number": 1, "searched": {"relaxations by the learned potential": 440, "constitutions ranked by DFT": 64, "forms that DFT began to relax": 18}, "other_forms": [{"form": "[La(C₃H₂O₄)(OH)(H₂O)₅]", "spin": "singlet", "shape": "dodecahedral", "donors": {"carboxyl O of C₃H₂O₄": 2, "H₂O": 5, "OH": 1}, "free_energy_above_it_with_no_outer_waters_kJ_per_mol": {"ωB97M-V": -1.6, "PBE0-D3(BJ)": 2.7, "r²SCAN-D4": 5.1, "LC-ωPBE-D3(BJ)": -3.1}}, {"form": "[La(C₃H₂O₄)(OH)(H₂O)₃]", "spin": "singlet", "shape": "octahedral", "donors": {"carboxyl O of C₃H₂O₄": 2, "OH": 1, "H₂O": 3}, "free_energy_above_it_with_no_outer_waters_kJ_per_mol": {"ωB97M-V": -6.9, "PBE0-D3(BJ)": -5.0, "r²SCAN-D4": 6.3, "LC-ωPBE-D3(BJ)": -15.0}}], "B3LYP-D4_harmonic_wavenumbers_cm⁻¹": "63i 2i 16 42 48 63 64 67 73 78 89 96 101 104 109 112 130 154 172 190 208 211 214 218 226 230 234 241 243 247 258 286 292 308 311 322 360 367 368 411 460 462 464 499 502 575 646 697 723 821 838 897 932 943 969 987 1168 1274 1354 1409 1462 1553 1563 1572 1575 1575 1591 1601 1614 3066 3138 3140 3164 3304 3355 3757 3761 3810 3813 3814 3814 3829 3837 3841", "B3LYP-D4_atoms_Å": "La 0.000 0.000 0.000; O 1.651 3.430 -1.412; C 2.572 4.032 -0.766; O 3.158 5.059 -1.172; C 2.968 3.495 0.624; C 2.723 2.004 0.786; O 1.561 1.630 1.149; O 3.659 1.204 0.521; H 2.355 4.048 1.353; H 4.024 3.735 0.804; O 2.377 -1.149 0.328; O -2.429 0.212 1.037; O -1.729 -0.035 -2.264; O -0.749 2.502 -0.521; O -0.067 -1.342 2.289; O -0.285 -1.984 -1.335; O 1.467 0.799 -2.049; H 2.971 -0.349 0.403; H 2.681 -1.632 -0.455; H -2.808 -0.591 1.430; H -3.108 0.540 0.427; H -2.660 -0.155 -2.023; H -1.311 -0.941 -2.184; H -1.332 2.576 -1.291; H 0.104 2.926 -0.796; H 0.603 -2.038 2.378; H -0.902 -1.753 2.561; H 0.423 -2.473 -1.776; H 1.617 1.764 -1.880; H 0.987 0.757 -2.890", "forms_compared_with_outer_waters": {"about": "Each is from its own search, and as DFT left it. Their free energies are by ωB97M-V and the learned potential's vibrations, and are unsure by about 10 kJ/mol. ", "forms": [{"form": "[La(C₃H₂O₄)(OH)(H₂O)₆]", "spin": "singlet", "shape": "square antiprismatic", "donors": {"carboxyl O of C₃H₂O₄": 1, "H₂O": 6, "OH": 1}, "free_energy_kJ_per_mol": 0}, {"form": "[La(C₃H₂O₄)(OH)(H₂O)₆]", "spin": "singlet", "shape": "dodecahedral", "donors": {"carboxyl O of C₃H₂O₄": 1, "H₂O": 6, "OH": 1}, "free_energy_kJ_per_mol": 8}, {"form": "[La(C₃H₂O₄)(OH)(H₂O)₃]", "spin": "singlet", "shape": "octahedral", "donors": {"carboxyl O of C₃H₂O₄": 2, "OH": 1, "H₂O": 3}, "free_energy_kJ_per_mol": 23}]}, "its_clusters_with_outer_waters": [{"hydrogen_bonds_given_to_the_outer_waters": 8, "hydrogen_bonds_taken_from_them": 8, "ωB97M-V_charge_on_them_e": -0.12, "B3LYP-D4_bonds_to_the_centre_Å": {"carboxyl O of C₃H₂O₄": [2.556], "OH": [2.46], "H₂O": [2.627, 2.64, 2.654, 2.674, 2.698, 2.734]}, "ωB97M-V_chemical_potential_less_that_with_no_outer_waters_kJ_per_mol": -31.0}], "the_first_cluster's_B3LYP-D4_atoms_Å": "La 0.000 0.000 0.000; O 1.019 3.841 -1.514; C 2.229 4.053 -1.180; O 3.128 4.382 -1.996; C 2.596 3.819 0.286; C 2.581 2.305 0.527; O 1.518 1.797 1.000; O 3.594 1.641 0.189; H 1.845 4.301 0.925; H 3.594 4.222 0.490; O 2.535 -0.812 -0.252; O -2.285 -0.041 1.322; O -1.731 -0.244 -2.055; O -1.079 2.478 -0.410; O 0.436 -0.958 2.407; O -0.068 -2.385 -0.600; O 1.071 1.074 -2.178; H 3.045 0.031 -0.121; H 2.675 -1.097 -1.193; H -3.011 -0.278 0.701; H -2.475 0.878 1.621; H -1.854 0.614 -2.526; H -1.258 -0.857 -2.665; H -1.613 2.462 -1.236; H -0.304 3.047 -0.640; H 1.271 -1.481 2.386; H -0.259 -1.588 2.725; H 0.756 -2.818 -0.335; H 1.033 2.047 -2.097; H 0.595 0.866 -2.994; O -1.803 -3.861 0.766; H -2.695 -3.763 0.366; H -1.184 -3.296 0.210; O 3.709 0.589 -4.267; H 3.314 1.496 -4.326; H 4.024 0.392 -5.161; O -0.014 -2.080 -3.155; H -0.035 -2.315 -2.157; H -0.296 -2.875 -3.631; O 2.827 -2.305 1.988; H 2.684 -3.246 1.804; H 2.816 -1.864 1.101; O 2.732 3.144 -4.448; H 1.760 3.221 -4.523; H 2.925 3.622 -3.607; O -0.054 3.726 -3.983; H 0.364 3.917 -3.101; H -0.286 4.590 -4.356; O -2.446 2.647 1.930; H -3.296 3.097 1.816; H -1.974 2.755 1.068; O -4.364 -3.519 -0.313; H -4.295 -2.556 -0.529; H -4.476 -3.961 -1.168; O -2.136 2.280 -2.977; H -1.446 2.822 -3.441; H -2.993 2.576 -3.316; O -3.990 -0.845 -0.713; H -3.230 -0.660 -1.323; H -4.721 -0.287 -1.018; O 2.745 -1.599 -2.861; H 1.801 -1.756 -3.087; H 3.018 -0.811 -3.385; O 5.786 4.487 -1.354; H 6.140 5.213 -1.887; H 4.821 4.468 -1.565; O -1.516 -2.720 3.180; H -1.671 -3.183 2.310; H -1.191 -3.408 3.780"}], "run_times": ["a search by a learned potential (OrbMol-v2, with a cheap continuum), with single points and forces by B3LYP-D4 in C-PCM water in PySCF, 3 runs (33 to 34 atoms): 986 to 1,482 s each on 16 vCPUs (AMD EPYC).", "relaxation of the likeliest forms by B3LYP-D4 in C-PCM water, in PySCF (25 atoms): 1,227 s on 8 vCPUs (AMD EPYC).", "relaxation of the likeliest forms by B3LYP-D4 in C-PCM water, in PySCF, 5 runs (33 to 34 atoms): 474 to 2,368 s each on 16 vCPUs (AMD EPYC, Intel Xeon).", "a search by a learned potential (OrbMol-v2, with a cheap continuum and a closed-shell stand-in for the centre), with single points and forces by B3LYP-D4 in C-PCM water in PySCF, 3 runs (33 to 34 atoms): 1,216 to 1,401 s each on 16 vCPUs (AMD EPYC, Intel Xeon).", "a search by a learned potential (OrbMol-v2, with a cheap continuum), with single points by B3LYP-D4 in C-PCM water in PySCF (3 atoms): 18 s on 8 vCPUs (AMD EPYC).", "relaxation of the likeliest forms by B3LYP-D4 in C-PCM water, in PySCF (3 atoms): 17 s on 4 vCPUs (AMD EPYC).", "vibrations by B3LYP-D4 in C-PCM water, in PySCF (3 atoms): 5 s on 4 vCPUs (AMD EPYC).", "def2-TZVPD single points in PySCF, in four functionals in SMD water, and in ωB97M-V also in C-PCM and a vacuum, 7 runs (3 to 25 atoms): 11 to 1,351 s each on 4 vCPUs (AMD EPYC, Intel Xeon).", "def2-TZVPD single points in PySCF, in four functionals in SMD water, and in ωB97M-V also in C-PCM and a vacuum, 12 runs (27 to 34 atoms): 825 to 1,886 s each on 8 vCPUs (AMD EPYC, Intel Xeon).", "vibrations by B3LYP-D4 in C-PCM water, in PySCF, 2 runs (34 atoms): 1,026 to 1,310 s each on 32 vCPUs (AMD EPYC).", "vibrations by B3LYP-D4 in C-PCM water, in PySCF, 5 runs (21 to 31 atoms): 628 to 2,004 s each on 16 vCPUs (AMD EPYC).", "a search of outer waters by a learned potential (OrbMol-v2, with a cheap continuum), 5 runs (57 to 70 atoms): 665 to 1,656 s each on 32 vCPUs (AMD EPYC, Intel Xeon).", "relaxation with outer waters by B3LYP-D4 in C-PCM water, in PySCF, 8 runs (64 to 70 atoms): 909 to 1,787 s each on 32 vCPUs (AMD EPYC, Intel Xeon).", "a search of outer waters by a learned potential (OrbMol-v2, with a cheap continuum), with a closed-shell stand-in for the centre, 5 runs (57 to 70 atoms): 1,608 to 3,152 s each on 32 vCPUs (AMD EPYC).", "def2-TZVPD single points in PySCF, in three functionals in SMD water, 2 runs (69 to 70 atoms): 1,121 to 1,318 s each on 60 vCPUs (Intel Xeon).", "def2-TZVPD single points in PySCF, in three functionals in SMD water, 3 runs (57 to 66 atoms): 914 to 1,400 s each on 32 vCPUs (AMD EPYC).", "vibrations with outer waters by B3LYP-D4 in C-PCM water, in PySCF, 9 runs (69 to 70 atoms): 2,928 to 8,992 s each on 32 vCPUs (AMD EPYC, Intel Xeon).", "a search for forms with more bound waters by a learned potential (OrbMol-v2, with a cheap continuum), with single points by B3LYP-D4 in C-PCM water in PySCF (33 atoms): 161 s on 8 vCPUs (AMD EPYC).", "relaxation with outer waters by B3LYP-D4 in C-PCM water, in PySCF, 2 runs (57 atoms): 1,373 to 1,850 s each on 16 vCPUs (AMD EPYC).", "vibrations with outer waters in PySCF, with no result as it passed its time limit: 10,804 s on 32 vCPUs (Intel Xeon).", "vibrations with outer waters by B3LYP-D4 in C-PCM water, in PySCF (69 atoms): 5,907 s on 60 vCPUs (AMD EPYC)."]}